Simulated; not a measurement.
{"formula": "ScNbCo2Sb2", "space_group": "Pmn2_1", "property": "electric field gradients and quadrupole couplings", "method": {"name": "r²SCAN", "program": "dft", "known_error": "In our tests on 74 crystals, 83 quadrupole couplings of various elements lay typically 10% from the measured ones, and within 25% four times in five, though small ones can be far off."}, "notes": ["The gradients are for atoms at rest. Vzz is the tensor's principal value of largest size. A coupling is the size of eQVzz/h, for the isotope's tabulated quadrupole moment Q (Stone, IAEA, INDC(NDS)-0833, 2021). A site's number counts its element's sites in the structure's order.", "Spin–orbit coupling is left out, which can move the gradients at and beside Sb. In our tests it moved some heavy elements' by next to nothing, and Bi's in Bi₂Se₃ by over half.", "The remaining notes are on the crystal's structure and ground state.", "r²SCAN puts the magnetic metals Cr, Fe and Co too low in energy beside many of their compounds, so one that has been made can seem unstable, most of all where that element is among its competing phases."], "caution": "The crystal's structure or ground state is in some doubt; see the notes after the results.", "structure": {"cell": {"a": 4.23, "b": 8.453, "c": 5.98}, "sites": [["Sc", "2a", 0, 0.1239, 0], ["Nb", "2a", 0, 0.6253, 0.0172], ["Co", "2a", 0, 0.3851, 0.2729], ["Co", "2a", 0, 0.86, 0.2432], ["Sb", "2a", 0, 0.123, 0.4998], ["Sb", "2a", 0, 0.6274, 0.5187]], "relaxed_in": "r²SCAN", "starting_structure": "a calculated one from the Open Quantum Materials Database"}, "values": {"sites": {"Sc": {"Vzz_1e21_V_per_m2": 0.84, "asymmetry": 0.2, "isotope": "45Sc", "quadrupole_coupling_size_MHz": 4.45, "highest_NQR_line_MHz": 0.951}, "Nb": {"Vzz_1e21_V_per_m2": -1.14, "asymmetry": 0.49, "isotope": "93Nb", "quadrupole_coupling_size_MHz": 8.79, "highest_NQR_line_MHz": 1.44}, "Co1": {"Vzz_1e21_V_per_m2": -2.45, "asymmetry": 0.4, "isotope": "59Co", "quadrupole_coupling_size_MHz": 24.9, "highest_NQR_line_MHz": 5.24}, "Co2": {"Vzz_1e21_V_per_m2": 4.57, "asymmetry": 0.36, "isotope": "59Co", "quadrupole_coupling_size_MHz": 46.4, "highest_NQR_line_MHz": 9.81}, "Sb1": {"Vzz_1e21_V_per_m2": 2.91, "asymmetry": 0.43, "Vzz_axis": "at 84° to its shortest bond (to Co)", "isotope": "121Sb", "quadrupole_coupling_size_MHz": 38.2, "highest_NQR_line_MHz": 11.1}, "Sb2": {"Vzz_1e21_V_per_m2": -2.77, "asymmetry": 0.16, "Vzz_axis": "at 57° to its shortest bond (to Co)", "isotope": "121Sb", "quadrupole_coupling_size_MHz": 36.4, "highest_NQR_line_MHz": 10.8}}}, "ground_state": {"method": "r²SCAN", "program": "dft", "energy_above_hull_meV_per_atom": 10, "magnetic_order": "none"}, "notes_on_the_results": {"notes": ["By Löwdin's projections, Sb1's p orbital along the axis of Vzz holds 1.26 electrons, and the two across it 1.28 each on average; Sb2's p orbital along the axis of Vzz holds 1.25 electrons, and the two across it 1.24 each on average. These counts move charge from anions to cations, so they compare only between sites with like neighbours, and to about 0.03 electron. In our tests an imbalance of under 0.2 electron followed the gradient poorly.", "The remaining notes are on the crystal's structure and ground state.", "The crystal lies 10 meV per atom above another structure of this formula, one from our own calculations in space group I-42d.", "Without spin–orbit coupling, a narrow gap in r²SCAN of a compound of Sb, Te, Hg or Tl can be too wide as well as too narrow."]}, "run_times": {"this_property": ["r²SCAN single point with electric field gradients (12 atoms, 200 k-points): 38 s on 4 vCPUs (AMD EPYC).", "r²SCAN single point (12 atoms, 200 k-points): 52 s on 4 vCPUs (AMD EPYC).", "Together these used 6.0 vCPU-minutes."]}}